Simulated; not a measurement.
{"formula": "Pt", "space_group": "P6_3/mmc", "property": "electric field gradients and quadrupole couplings", "method": {"name": "r²SCAN", "program": "dft", "known_error": "These runs use's own PAW data, which differ from the ground state's."}, "notes": ["The gradients are for atoms at rest. Vzz is the tensor's principal value of largest size. A site's number counts its element's sites in the structure's order.", "Spin–orbit coupling is left out, which can move the gradients at and beside Pt. In our tests it moved some heavy elements' by next to nothing, and Bi's in Bi₂Se₃ by over half."], "caution": "Some of these results are doubtful; see the notes after them.", "values": {"sites": {"Pt1": {"Vzz_1e21_V_per_m2": -3.9, "asymmetry": 0.0, "Vzz_axis": "along c"}, "Pt2": {"Vzz_1e21_V_per_m2": -1.59, "asymmetry": 0.0, "Vzz_axis": "along c"}}}, "structure": {"cell": {"a": 2.759, "c": 9.31}, "sites": [["Pt", "2a", 0, 0, 0], ["Pt", "2c", "1/3", "2/3", 0.25]], "relaxed_in": "r²SCAN", "starting_structure": "a calculated one from the Alexandria database"}, "ground_state": {"method": "r²SCAN", "program": "dft", "energy_above_hull_meV_per_atom": 35, "magnetic_order": "none"}, "notes_on_the_results": {"notes": ["At Pt2, a coarser mesh of k-points changes the gradient by 9%.", "By Löwdin's projections in the DFT code, Pt1's d orbitals hold 8.94 electrons, and dxy + dx²−y² − (dxz + dyz)/2 − dz² is −0.10, with z along the axis of Vzz; Pt2's d orbitals hold 8.94 electrons, and dxy + dx²−y² − (dxz + dyz)/2 − dz² is −0.06, with z along the axis of Vzz. These counts move charge from anions to cations, so they compare only between sites with like neighbours, and to about 0.03 electron. A positive imbalance makes Vzz more positive, but uneven p orbitals, which aren't counted, often outweigh it.", "The gradient at Pt1 and Pt2 is what is left of large parts that cancel.", "We haven't compared a gradient at Pt1 and Pt2 with measurement, so the known error doesn't cover it.", "The remaining notes are on the crystal's structure and ground state.", "Another structure of this formula, a measured one (COD 4334349) in space group Fm-3m, lies 33 meV per atom below the crystal."]}, "run_times": {"this_property": ["r²SCAN single point with electric field gradients (4 atoms, 19,200 k-points): 68 s on 4 vCPUs (Intel Xeon).", "r²SCAN single point with electric field gradients on a coarser k-mesh as a check (4 atoms, 7,569 k-points): 13 s on 4 vCPUs (Intel Xeon).", "r²SCAN single point (4 atoms, 4,032 k-points): 12 s on 4 vCPUs (AMD EPYC).", "Together these used 6.2 vCPU-minutes."]}}